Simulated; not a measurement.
{"formula": "La5ZnGe2", "space_group": "I4/mcm", "property": "orbital make-up of the electronic states", "method": {"name": "r²SCAN, with Löwdin's projections of the states", "program": "our DFT code", "known_error": "In our tests on 61 crystals, our DFT code and VASP agreed within 0.05 eV on a centre and 1 point on a share nine times in ten, but another choice of orbitals often changes a share by 10 to 60% of itself, and typically moves a centre by 0.1 eV, or by 0.3 for an early metal's d and 0.7 for a metal's p."}, "notes": ["Our DFT code projects the states on free atoms' orbitals, made orthogonal by Löwdin's method, and our own script averages over energy, so counts and shares are approximate.", "A shell's centre is the mean energy of the middle 80% of its filled states, over all its element's atoms, and its marks are the means around their 10% and 90% points. Its count includes its share of the bonds, so a formally empty shell has one too.", "In our tests against measurement (in arXiv:1505.05245 and arXiv:2007.11150), r²SCAN put the d states of Zn and Cd 1.6 to 3.2 eV too high.", "Energies are from the Fermi level, and states are counted down to −12 eV, or −17 for La 5d, Zn 3d, Ge 4s and Ge 4p. A shell may have gaps between its marks, so its centre is a mean and needn't be a level. Weight in a distant band can pull a mark far out, and the centre too.", "Densities of states are of both spins, and are converged to about 5%, except beside narrow peaks and in dips. Those at the Fermi level are averaged over about 0.1 eV, so beside a steep edge they take in its tail.", "The rest of the states lies in shells that aren't named, such as most elements' outer s, or in no orbital, as between the atoms. Most metals' empty p shells aren't projected on, so their neighbours' counts and shares take in part of that weight.", "The d shell of La is wide enough to take in part of the neighbours' states, so its weight in the filled states and at the Fermi level can be too high.", "The f shell of La is empty in the free atom, so its count is mixed in from other states, and its weight in the filled states and at the Fermi level depends much on the projection."], "caution": "The crystal's structure or ground state is in some doubt; see the notes after the results.", "structure": {"cell": {"a": 8.116, "c": 14.261}, "sites": [["La", "4c", 0, 0, 0], ["La", "16l", 0.1774, 0.6774, 0.1466], ["Zn", "4a", 0, 0, 0.25], ["Ge", "8h", 0.3794, 0.8794, 0]], "relaxed_in": "r²SCAN", "starting_structure": "a calculated one from the Alexandria database"}, "values": {"filled_shells": {"La 5d": {"electrons_per_atom": 2.3, "centre_eV": -1.35, "lower_mark_eV": -4.8, "upper_mark_eV": -0.3}, "La 4f": {"electrons_per_atom": 0.1, "centre_eV": -1.02, "lower_mark_eV": -3.6, "upper_mark_eV": -0.2}, "Zn 3d": {"electrons_per_atom": 9.9, "centre_eV": -6.78, "lower_mark_eV": -6.8, "upper_mark_eV": -6.7}, "Ge 4s": {"electrons_per_atom": 1.3, "centre_eV": -8.06, "lower_mark_eV": -9.0, "upper_mark_eV": -6.3}, "Ge 4p": {"electrons_per_atom": 2.8, "centre_eV": -2.02, "lower_mark_eV": -3.4, "upper_mark_eV": -0.8}}, "states_at_the_fermi_level_per_eV_per_atom": 0.77, "mean_states_per_eV_per_atom_in_ranges_from_the_fermi_level": {"−1.5 to 0 eV": 0.89, "−0.3 to 0 eV": 0.7, "0 to 0.3 eV": 1.06, "0 to 1.5 eV": 1.17}, "shares_at_the_fermi_level_percent": {"La 5d": 77, "La 4f": 7, "Ge 4p": 5, "the rest": 11}, "states_at_the_fermi_level_per_eV_per_atom_of_its_element": {"La 5d": 0.95, "La 4f": 0.083, "Zn 3d": 0.015, "Ge 4s": 0.013, "Ge 4p": 0.16}}, "ground_state": {"method": "r²SCAN", "program": "our DFT code", "energy_above_hull_meV_per_atom": 70, "magnetic_order": "ferromagnetic", "kind_of_order_is_decided_in_this_method": false}, "notes_on_the_results": {"notes": ["Within 1.5 eV of the Fermi level the density of states, per eV and atom and averaged over about 0.1 eV, is highest (1.76) at the upper end of that range. Within 1.5 eV of the Fermi level it is lowest (0.53) at −1.25 eV.", "The remaining notes are on the crystal's structure and ground state.", "The magnetic order is undecided, since a rougher run with opposed spins, which are slight within the atomic spheres, ended near or below parallel spins and wasn't followed up. DFT often gives a metal weak moments that the real one lacks, so this one's may not be real."]}, "run_times": {"this_property": ["Our DFT code, r²SCAN single point with density of states, 2 runs (16 atoms, 5×5×5 k-mesh, 10×10×10 k-mesh for the density of states, spin-polarised): 81 s to 3.9 min each on 16 vCPUs."]}}